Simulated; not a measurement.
{"formula": "Ca3NiSb3", "space_group": "C2/m", "property": "orbital make-up of the electronic states", "method": {"name": "r²SCAN+rVV10, with Löwdin's projections of the states", "program": "our DFT code", "known_error": "In our tests on 61 crystals, our DFT code and VASP agreed within 0.05 eV on a centre and 1 point on a share nine times in ten, but another choice of orbitals often changes a share by 10 to 60% of itself, and typically moves a centre by 0.1 eV, or by 0.3 for an early metal's d and 0.7 for a metal's p."}, "notes": ["Our DFT code projects the states on free atoms' orbitals, made orthogonal by Löwdin's method, and our own script averages over energy, so counts and shares are approximate.", "A shell's centre is the mean energy of the middle 80% of its filled states, over all its element's atoms, and its marks are the means around their 10% and 90% points. Its count includes its share of the bonds, so a formally empty shell has one too.", "Energies are from the Fermi level, and states are counted down to −12 eV, or −17 for Sb 5s and Sb 5p. A shell may have gaps between its marks, so its centre is a mean and needn't be a level. Weight in a distant band can pull a mark far out, and the centre too.", "Densities of states are of both spins, and are converged to about 5%, except beside narrow peaks and in dips. Those at the Fermi level are averaged over about 0.1 eV, so beside a steep edge they take in its tail.", "The rest of the states lies in shells that aren't named, such as most elements' outer s, or in no orbital, as between the atoms. Most metals' empty p shells aren't projected on, so their neighbours' counts and shares take in part of that weight.", "The empty d shell of Ca is projected on for the shares, and not for the counts.", "The d shell of Ca is wide enough to take in part of the neighbours' states, so its weight at the Fermi level can be too high.", "These states are calculated without spin–orbit coupling, which would split Sb 5p."], "values": {"filled_shells": {"Ni 3d": {"electrons_per_atom": 9.0, "centre_eV": -1.66, "lower_mark_eV": -3.0, "upper_mark_eV": -0.7}, "Sb 5s": {"electrons_per_atom": 1.8, "centre_eV": -9.46, "lower_mark_eV": -10.5, "upper_mark_eV": -6.4}, "Sb 5p": {"electrons_per_atom": 4.3, "centre_eV": -2.67, "lower_mark_eV": -4.5, "upper_mark_eV": -0.7}}, "states_at_the_fermi_level_per_eV_per_atom": 0.38, "mean_states_per_eV_per_atom_in_ranges_from_the_fermi_level": {"−1.5 to 0 eV": 0.8, "−0.3 to 0 eV": 0.49, "0 to 0.3 eV": 0.35, "0 to 1.5 eV": 0.38}, "shares_at_the_fermi_level_percent": {"Sb 5p": 44, "Ca 3d": 25, "Ni 3d": 23, "Sb 5s": 3, "the rest": 6}, "states_at_the_fermi_level_per_eV_per_atom_of_its_element": {"Ca 3d": 0.22, "Ni 3d": 0.61, "Sb 5s": 0.023, "Sb 5p": 0.39}}, "structure": {"cell": {"a": 11.494, "b": 4.409, "c": 14.865, "beta": 106.66}, "sites": [["Ca", "4i", 0.038, 0, 0.393], ["Ca", "4i", 0.0664, 0, 0.9126], ["Ca", "4i", 0.2595, 0, 0.2329], ["Ni", "4i", 0.2665, 0, 0.6013], ["Sb", "4i", 0.3398, 0, 0.9212], ["Sb", "4i", 0.3414, 0, 0.4506], ["Sb", "4i", 0.4443, 0, 0.7521]], "relaxed_in": "r²SCAN+rVV10", "starting_structure": "a calculated one from the Alexandria database"}, "ground_state": {"method": "r²SCAN+rVV10", "program": "our DFT code", "energy_above_hull_meV_per_atom": 83, "magnetic_order": "none"}, "notes_on_the_results": {"notes": ["Within 1.5 eV of the Fermi level the density of states, per eV and atom and averaged over about 0.1 eV, is highest (1.66) at −1.45 eV. It stays above half of that from −1.73 to −0.93 eV, which reaches beyond those 1.5 eV. Within 1.5 eV of the Fermi level it is lowest (0.31) at +0.50 eV."]}, "run_times": {"this_property": ["Our DFT code, r²SCAN+rVV10 single point with density of states, 2 runs (14 atoms, 9×9×9 k-mesh, 16×16×16 k-mesh for the density of states): 3.2 to 8.3 min each on 16 vCPUs.", "Of these, the runs added for the analysis of the shells (methods run: r²SCAN+rVV10) used 2.2 vCPU-hours.", "Of these, the runs added for the analysis of the Fermi level (methods run: r²SCAN+rVV10) used 51 vCPU-minutes.", "A calculation may also rest on runs that weren't added for it."]}}